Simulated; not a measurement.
{"formula": "C38H30S2", "space_group": "P-1", "property": "orbital make-up of the electronic states", "method": {"name": "r²SCAN+rVV10, with Löwdin's projections of the states", "program": "our DFT code", "known_error": "In our tests on 61 crystals, our DFT code and VASP agreed within 0.05 eV on a centre and 1 point on a share nine times in ten, but another choice of orbitals often changes a share by 10 to 60% of itself, and typically moves a centre by 0.1 eV, or by 0.3 for an early metal's d and 0.7 for a metal's p."}, "notes": ["Our DFT code projects the states on free atoms' orbitals, made orthogonal by Löwdin's method, and our own script averages over energy, so counts and shares are approximate.", "A shell's centre is the mean energy of the middle 80% of its filled states, over all its element's atoms, and its marks are the means around their 10% and 90% points. Its count includes its share of the bonds, so a formally empty shell has one too.", "Energies are from the valence-band top, and states are counted down to −12 eV, or −17 for C 2p and S 3p. A shell may have gaps between its marks, so its centre is a mean and needn't be a level. Weight in a distant band can pull a mark far out, and the centre too.", "The shares of the highest filled and the lowest empty state are means over any states that are degenerate with them. Those within 0.3 eV can differ, since a flatter band nearby can outweigh that state.", "The rest of the states lies in shells that aren't named, such as most elements' outer s, or in no orbital, as between the atoms."], "caution": "The crystal's structure or ground state is in some doubt; see the notes after the results.", "structure": {"cell": {"a": 6.643, "b": 7.882, "c": 12.85, "alpha": 83.31, "beta": 90.87, "gamma": 83.2}, "sites": [["C", "2i", 0.0309, 0.0262, 0.1933], ["C", "2i", 0.0552, 0.7381, 0.9473], ["C", "2i", 0.0772, 0.1233, 0.098], ["C", "2i", 0.1509, 0.9307, 0.7591], ["C", "2i", 0.18, 0.5134, 0.2158], ["C", "2i", 0.1959, 0.8861, 0.2228], ["C", "2i", 0.2117, 0.7652, 0.3194], ["C", "2i", 0.2135, 0.5868, 0.3164], ["C", "2i", 0.2371, 0.6949, 0.8979], ["C", "2i", 0.2307, 0.8279, 0.417], ["C", "2i", 0.2328, 0.4771, 0.4097], ["C", "2i", 0.2424, 0.0152, 0.4236], ["C", "2i", 0.248, 0.7129, 0.5086], ["C", "2i", 0.2483, 0.5368, 0.5068], ["C", "2i", 0.2668, 0.4139, 0.6054], ["C", "2i", 0.2841, 0.7904, 0.8052], ["C", "2i", 0.2713, 0.0447, 0.067], ["C", "2i", 0.3339, 0.8995, 0.1448], ["C", "2i", 0.4123, 0.0646, 0.9919], ["H", "2i", 0.0196, 0.6645, 0.0198], ["H", "2i", 0.0312, 0.566, 0.1808], ["H", "2i", 0.0946, 0.0925, 0.4091], ["H", "2i", 0.1904, 0.0064, 0.6879], ["H", "2i", 0.2423, 0.4813, 0.6745], ["H", "2i", 0.1561, 0.3222, 0.6042], ["H", "2i", 0.1821, 0.374, 0.23], ["H", "2i", 0.23, 0.3406, 0.4066], ["H", "2i", 0.2643, 0.7621, 0.5834], ["H", "2i", 0.2982, 0.0356, 0.501], ["H", "2i", 0.2927, 0.5425, 0.1573], ["H", "2i", 0.3429, 0.5868, 0.9322], ["H", "2i", 0.344, 0.0672, 0.3651], ["H", "2i", 0.4272, 0.7557, 0.7688], ["H", "2i", 0.4177, 0.3409, 0.6134], ["S", "2i", 0.4308, 0.2097, 0.8807]], "relaxed_in": "r²SCAN+rVV10", "starting_structure": "a measured one from the Crystallography Open Database"}, "values": {"filled_shells": {"C 2p": {"electrons_per_atom": 3.1, "centre_eV": null, "lower_mark_eV": null, "upper_mark_eV": -1.8}, "H 1s": {"electrons_per_atom": 0.7, "centre_eV": -5.75, "lower_mark_eV": -9.4, "upper_mark_eV": -3.5}, "S 3p": {"electrons_per_atom": 3.9, "centre_eV": -4.45, "lower_mark_eV": -8.8, "upper_mark_eV": -1.0}}, "shares_within_0.3_eV_of_the_valence_band_top_percent": {"C 2p": 86, "S 3p": 11, "H 1s": 1, "the rest": 2}, "shares_within_0.3_eV_of_the_conduction_band_bottom_percent": {"C 2p": 95, "S 3p": 1, "H 1s": 1, "the rest": 3}, "shares_of_the_highest_filled_state_percent": {"C 2p": 85, "S 3p": 12, "H 1s": 2, "the rest": 2}, "shares_of_the_lowest_empty_state_percent": {"C 2p": 96, "H 1s": 1, "S 3p": 1, "the rest": 3}}, "ground_state": {"method": "r²SCAN+rVV10", "program": "our DFT code", "energy_above_hull_meV_per_atom": 147, "magnetic_order": "none"}, "notes_on_the_results": {"notes": ["Part of C 2p lies far down, among the s bands, which pull its lower mark down to −12.0 eV, and can pull its centre too, which comes out at −5.83 eV, so neither is given as a value.", "The remaining notes are on the crystal's structure and ground state.", "Its volume ends 7% smaller and its cell's a ends 6% shorter than in the measured structure from which it began. The calculation leaves out thermal and zero-point expansion.", "In our tests on crystals of molecules, so narrow a gap in r²SCAN+rVV10 was typically 25 to 40% narrower than HSE06's, which may itself be too narrow."]}, "run_times": {"this_property": ["Our DFT code, r²SCAN+rVV10 single point with density of states (70 atoms, 48 k-points, 315-point k-mesh for the density of states): 3.4 min on 16 vCPUs (Intel Xeon)."]}}